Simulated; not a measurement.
{"formula": "ScPd9Cu2", "space_group": "P4/mmm", "property": "orbital make-up of the electronic states", "method": {"name": "r²SCAN, with Löwdin's projections of the states", "program": "our DFT code", "known_error": "In our tests on 61 crystals, our DFT code and VASP agreed within 0.05 eV on a centre and 1 point on a share nine times in ten, but another choice of orbitals often changes a share by 10 to 60% of itself, and typically moves a centre by 0.1 eV, or by 0.3 for an early metal's d and 0.7 for a metal's p."}, "notes": ["Our DFT code projects the states on free atoms' orbitals, made orthogonal by Löwdin's method, and our own script averages over energy, so counts and shares are approximate.", "A shell's centre is the mean energy of the middle 80% of its filled states, over all its element's atoms, and its marks are the means around their 10% and 90% points. Its count includes its share of the bonds, so a formally empty shell has one too.", "Energies are from the Fermi level, and states are counted down to −12 eV, or −17 for Sc 3d. A shell may have gaps between its marks, so its centre is a mean and needn't be a level. Weight in a distant band can pull a mark far out, and the centre too.", "Densities of states are of both spins, and are converged to about 5%, except beside narrow peaks and in dips. Those at the Fermi level are averaged over about 0.1 eV, so beside a steep edge they take in its tail.", "The rest of the states lies in shells that aren't named, such as most elements' outer s, or in no orbital, as between the atoms. Most metals' empty p shells aren't projected on, so their neighbours' counts and shares take in part of that weight.", "The d shell of Sc is wide enough to take in part of the neighbours' states, so its weight in the filled states and at the Fermi level can be too high."], "values": {"filled_shells": {"Sc 3d": {"electrons_per_atom": 1.7, "centre_eV": -2.74, "lower_mark_eV": -4.7, "upper_mark_eV": -0.8}, "Pd 4d": {"electrons_per_atom": 9.3, "centre_eV": -2.7, "lower_mark_eV": -4.6, "upper_mark_eV": -0.7}, "Cu 3d": {"electrons_per_atom": 9.8, "centre_eV": -2.11, "lower_mark_eV": -3.7, "upper_mark_eV": -0.9}}, "states_at_the_fermi_level_per_eV_per_atom": 0.85, "mean_states_per_eV_per_atom_in_ranges_from_the_fermi_level": {"−1.5 to 0 eV": 1.56, "−0.3 to 0 eV": 0.98, "0 to 0.3 eV": 0.68, "0 to 1.5 eV": 0.36}, "shares_at_the_fermi_level_percent": {"Pd 4d": 84, "Cu 3d": 3, "Sc 3d": 2, "the rest": 11}, "states_at_the_fermi_level_per_eV_per_atom_of_its_element": {"Sc 3d": 0.21, "Pd 4d": 0.95, "Cu 3d": 0.14}}, "structure": {"cell": {"a": 3.897, "c": 11.595}, "sites": [["Sc", "1a", 0, 0, 0], ["Pd", "1c", 0.5, 0.5, 0], ["Pd", "2e", 0, 0.5, 0.5], ["Pd", "2h", 0.5, 0.5, 0.3367], ["Pd", "4i", 0, 0.5, 0.1741], ["Cu", "2g", 0, 0, 0.3395]], "relaxed_in": "r²SCAN", "starting_structure": "a calculated one from the Alexandria database"}, "ground_state": {"method": "r²SCAN", "program": "our DFT code", "energy_above_hull_meV_per_atom": 25, "magnetic_order": "none"}, "notes_on_the_results": {"notes": ["Within 1.5 eV of the Fermi level the density of states, per eV and atom and averaged over about 0.1 eV, is highest (2.16) at the lower end of that range. Within 1.5 eV of the Fermi level it is lowest (0.18) at the upper end of that range."]}, "run_times": {"this_property": ["Our DFT code, r²SCAN single point with density of states (12 atoms, 243 k-points, 1,734-point k-mesh for the density of states): 18 s on 16 vCPUs (AMD EPYC)."]}}